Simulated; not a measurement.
{"formula": "TiPdSi", "space_group": "Pnma", "property": "surface energy and work function", "of": {"face": "(0 0 1)", "termination": "Ti, with Si at 0.37 Å beneath it as cut"}, "method": {"name": "r²SCAN on a slab", "program": "dft", "known_error": "In our r²SCAN tests, work functions were 0.2 eV too low on average and up to 0.7 (37 faces of 16 crystals), and five elements' mean surface energies within 21% of measurement; compounds' are untested."}, "notes": ["The surface stress is rough: in our test on one face of a metal, it went from 0.8 to 1.9 N/m with the mesh and the thickness.", "The cut breaks 25.1 Ti–Pd (2.92 to 2.94 Å), 16.8 Ti–Si (2.75 Å), 8.4 Pd–Si (2.41 Å) and 8.4 Ti–Ti (3.35 Å) bonds per nm², for the two new faces together.", "The slab is bare and stoichiometric. A learned potential (PET-OMat) chose its cut and starting positions, from which r²SCAN relaxed it. A reconstruction may have been missed, and no other thickness was tried."], "structure": {"cell": {"a": 6.335, "b": 3.767, "c": 7.388}, "sites": [["Ti", "4c", 0.0293, 0.25, 0.1763], ["Pd", "4c", 0.1453, 0.25, 0.5622], ["Si", "4c", 0.2549, 0.25, 0.8741]], "relaxed_in": "r²SCAN", "starting_structure": "a calculated one from the Materials Project", "slab": {"atoms": 24, "thickness_A": 14.8, "surface_cell": {"a": 3.77, "b": 6.34, "gamma": 90.0}}}, "values": {"surface_energy_J_per_m2": 2.38, "work_function_eV": 3.96, "tensile_surface_stress_averaged_over_directions_N_per_m": 1.6, "outer_atoms_move_out_from_slab_middle_A": {"Ti": -0.2}}, "ground_state": {"method": "r²SCAN", "program": "dft", "energy_above_hull_meV_per_atom": 0, "magnetic_order": "none"}, "notes_on_the_results": {"notes": ["Another cut of this face gives 2.24 J/m²."]}, "run_times": {"this_property": ["The learned potential PET-OMat, first guess at the structure, which DFT may not use (12 atoms): 9 s on 4 vCPUs (Intel Xeon).", "The learned potential PET-OMat, screening and relaxations of candidate slabs, 3 runs (at most 112 atoms): from 46 s (1 face) to 4.0 min (13 faces) on 16 vCPUs, summing to 5.6 min.", "r²SCAN relaxation in a fixed cell (60 atoms, 20 k-points, cell with vacuum, 4 steps): 2.8 min on 16 vCPUs (Intel Xeon).", "r²SCAN single point, 2 runs: 3 s (12 atoms, 1,215 k-points) and 5 s (60 atoms, 48 k-points, cell with vacuum) on one H100 GPU.", "r²SCAN single point (12 atoms, 1,296 k-points): 1.9 min on 4 vCPUs (Intel Xeon Platinum 8175M).", "r²SCAN relaxation in a fixed cell, 3 runs (24 atoms, cell with vacuum): from 25 s (60 k-points, 4 steps) to 51 s (60 k-points, 5 steps) on 16 vCPUs (Intel Xeon), summing to 1.9 min.", "r²SCAN single point, 4 runs: from 23 s to 40 s (both of those: 24 atoms, 135 k-points, cell with vacuum) on 16 vCPUs, summing to 2.0 min.", "Together these used 3.4 vCPU-hours and 8 s of an H100.", "These runs were for 4 cuts of its faces together."]}}